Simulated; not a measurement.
{"formula": "La7Ag3", "space_group": "P6_3mc", "property": "orbital make-up of the electronic states", "method": {"name": "r²SCAN, with Löwdin's projections of the states", "program": "our DFT code", "known_error": "In our tests on 61 crystals, our DFT code and VASP agreed within 0.05 eV on a centre and 1 point on a share nine times in ten, but another choice of orbitals often changes a share by 10 to 60% of itself, and typically moves a centre by 0.1 eV, or by 0.3 for an early metal's d and 0.7 for a metal's p."}, "notes": ["Our DFT code projects the states on free atoms' orbitals, made orthogonal by Löwdin's method, and our own script averages over energy, so counts and shares are approximate.", "The remaining notes are on the crystal's structure and ground state.", "r²SCAN can give a metal moments that are too large, or that the real one lacks, and can choose the wrong order."], "structure": {"cell": {"a": 10.624, "c": 6.737}, "sites": [["La", "2b", "1/3", "2/3", 0], ["La", "6c", 0.126, 0.874, 0.1569], ["La", "6c", 0.4617, 0.5383, 0.4327], ["Ag", "6c", 0.1935, 0.8065, 0.7179]], "relaxed_in": "r²SCAN", "starting_structure": "a calculated one from the Alexandria database"}, "values": {"filled_shells": null, "shares_at_the_fermi_level_percent": null}, "ground_state": {"method": "r²SCAN", "program": "our DFT code", "energy_above_hull_meV_per_atom": 6, "magnetic_order": "antiferromagnetic"}, "notes_on_the_results": {"notes": ["A run for this analysis departs from the ground state's: a moment differs by 0.36 μB. So one of the two isn't converged, or they are in different states. For that reason its figures, which follow, don't count as the crystal's values. Filled states per atom, of the shells that this analysis covers, with their centre, and in brackets their mean energies around the 10% and the 90% mark: La 5d, 2.3 electrons at −0.98 eV (−3.57 to −0.15); La 4f, 0.1 electrons at −0.93 eV (−4.65 to −0.09); Ag 4d, 9.7 electrons at −5.28 eV (−5.41 to −5.15). Energies are from the Fermi level, and states are counted down to −12 eV, or −17 for La 5d. A shell may have gaps between its marks, and a little weight in a distant band can pull either one far out. The d shell of La is wide enough to take in part of its neighbours' states, so its count can be too high. The f shell of La is empty in the free atom, so what is counted in it is mixed in from other states, and depends much on the projection.", "A run for this analysis departs from the ground state's: a moment differs by 0.36 μB. So one of the two isn't converged, or they are in different states. For that reason its figures, which follow, don't count as the crystal's values. States at the Fermi level, per eV and per atom of each element: La 5d 0.888, La 4f 0.081 and Ag 4d 0.038. So the states there are 79% La 5d, 7% La 4f, 1% Ag 4d and 13% in other orbitals. The d shell of La is wide enough to take in part of its neighbours' states, so its share can be too high. The f shell of La is empty in the free atom, so its share depends much on the projection. All the states, of both spins, per eV and atom: 0.789 at the Fermi level. Below it they average 1.391 over 0.3 eV and 1.054 over 1.5 eV, and above it 1.228 and 1.581. Averaged over about 0.1 eV, the curve that gives those means has 1.213 at its own Fermi level, so the figures at the Fermi level depend much on how the states are smeared and sampled. Within 1.5 eV of the Fermi level, and averaged over about 0.1 eV, that density is highest (2.42) at the upper end of that range. It is lowest (0.57) at −1.05 eV."]}, "run_times": {"this_property": ["Our DFT code, r²SCAN single point with density of states, 4 runs (20 atoms, 490-point k-mesh for the density of states, spin-polarised): from 5.7 min (96 k-points) to 20 min (288 k-points) on 16 vCPUs, summing to 46 min."]}}